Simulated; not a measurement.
{"formula": "ZnSc2O4", "space_group": "Fd-3m", "property": "surface energy and band edges", "of": {"face": "(3 1 1)", "terminations": ["2 O (out of 3 O), with O at 0.16 Å beneath it as cut", "O (out of 3 O), with Sc at 0.59 Å beneath it as cut"]}, "method": {"name": "r²SCAN on a slab", "program": "dft"}, "notes": ["The cut shares one plane's atoms unevenly between the two sides, and a face that ends in a whole plane can have very different values.", "The cut breaks 12.7 Sc–O (2.11 Å) and 4.8 Zn–O (2.02 Å) bonds per nm², for the two new faces together.", "The slab's two sides differ, so its energy and stress are their means, and any pair of numbers is in the order of the terminations.", "The slab is bare and stoichiometric. A learned potential (PET-OMat) chose its cut.", "The remaining notes are on the crystal's structure and ground state.", "The gap in r²SCAN is typically 20 to 30% too narrow, by our tests."], "caution": "Some of these results are doubtful; see the notes after them.", "structure": {"origin_choice": 2, "cell": {"a": 8.727}, "sites": [["Zn", "8a", 0.125, 0.125, 0.125], ["Sc", "16d", 0.5, 0.5, 0.5], ["O", "32e", 0.2587, 0.2587, 0.2587]], "relaxed_in": "r²SCAN", "starting_structure": "a calculated one from the Open Quantum Materials Database", "slab": {"atoms": 84, "thickness_A": 15.8, "surface_cell": {"a": 6.17, "b": 10.69, "gamma": 106.8}}}, "values": {"mean_surface_energy_J_per_m2": null, "ionisation_energy_eV": null, "electron_affinity_eV": null}, "ground_state": {"method": "r²SCAN", "program": "dft", "energy_above_hull_meV_per_atom": 41, "magnetic_order": "none"}, "notes_on_the_results": {"notes": ["As cut, the slab has an electric field inside, from a polar cut or from charge that passes between its sides, and it wasn't relaxed. Another termination of this face needn't have one. Such a field tilts a slab's levels, and makes its energy depend on its thickness. So its figures are unreliable, and none is given as a value."], "on_the_method": {"known_error": "None applies, since it gives no value."}}, "run_times": {"this_property": ["The learned potential PET-OMat, first guess at the structure, which DFT may not use (14 atoms): 18 s on 4 vCPUs (AMD EPYC).", "The learned potential PET-OMat, screening and relaxations of candidate slabs, 3 runs (at most 128 atoms): from 3.1 min (1 face) to 7.8 min (8 faces) on 16 vCPUs (AMD EPYC), summing to 18 min.", "r²SCAN relaxation in a fixed cell, 2 runs (84 atoms, cell with vacuum): 2.1 min (4 k-points, 5 steps) and 2.2 min (6 k-points, 6 steps) on 4 vCPUs (Intel Xeon 6975P-C).", "r²SCAN single point, 5 runs: from 8 s (14 atoms, 80 k-points) to 78 s (84 atoms, 8 k-points, cell with vacuum) on 4 vCPUs (AMD EPYC), summing to 2.8 min.", "r²SCAN relaxation in a fixed cell, 4 runs (cell with vacuum): from 39 s (112 atoms, 6 k-points, 4 steps) to 2.4 min (168 atoms, 4 k-points, 9 steps) on 16 vCPUs (AMD EPYC), summing to 5.1 min.", "r²SCAN single point, 8 runs (cell with vacuum): from 20 s (84 atoms, 4 k-points) to 3.8 min (84 atoms, 54 k-points) on 16 vCPUs (AMD EPYC), summing to 8.3 min.", "r²SCAN single point, 2 runs: 21 s (28 atoms, 40 k-points) and 2.2 min (14 atoms, 1,350 k-points) on 4 vCPUs (AMD EPYC).", "r²SCAN single point with band energies, 3 runs (cell with vacuum): from 87 s (112 atoms, 8 k-points, bands at 14 k-points) to 3.3 min (168 atoms, 4 k-points, bands at 14 k-points) on 16 vCPUs (AMD EPYC), summing to 6.7 min.", "r²SCAN single point with band energies, 2 runs (14 atoms, bands at 1 k-point): 4 s (3×3×3 k-mesh) and 5 s (4×4×4 k-mesh) on 4 vCPUs (AMD EPYC).", "HSE06 single point, 3 runs: from 6 s (14 atoms, 3×3×3 k-mesh) to 2.4 min (84 atoms, 4 k-points, cell with vacuum) on 16 vCPUs (AMD EPYC), summing to 4.3 min.", "Together these used 12 vCPU-hours.", "These runs were for 4 cuts of its faces together."]}}